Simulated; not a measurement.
{"guest": "Pt", "face": "Ru(10-15)", "about": "Pt in place of Ru, from the face inwards. That bears on whether it gathers at the face of a growing film of Ru, or is buried in it. The face was cut from the crystal with a = 2.71, c = 4.28 Å. It has narrow (0001) terraces, between steps of both close-packed sorts.", "method": "Plane-wave PAW DFT in VASP 6.6.1, with its usual datasets at 450 eV. rev-vdW-DF2 made the structures, from the proposals of the learned potential PET-MAD. RPBE, BEEF-vdW and r²SCAN+rVV10 are single points on those, with all lengths scaled to each one's own lattice. The face is an ideal one, in a small cell with no other defect, and energies are electronic unless they say otherwise. The slab is Ru78, 9.6 Å thick with its lowest 21 atoms held, in a cell of 1.01 nm² by 23.3 Å. Its k-mesh is 2×3 shifted for structures and 3×4 shifted for energies, which are extrapolated from a Gaussian smearing of 0.2 eV, and have a dipole correction. The slab's runs have no spin, and each state was tested for a magnet from one start in rev-vdW-DF2. Against rev-vdW-DF2's, lengths are +0.9% in RPBE, +0.8% in BEEF-vdW, -0.3% in r²SCAN+rVV10. The guest is counted from solid Pt, and the atom that it replaces from solid Ru.", "search": "One Ru atom was replaced in each of 4 of its planes. At each site, PET-MAD relaxed 32 starts up to 1.5 Å off the site, and DFT the lowest one or two that stayed within 2.4 Å of it and left the other atoms on theirs. Any structure in which whole planes of the film had slid was set aside, even if lower, since these values are for the unfaulted film. The guest may be lower between the atoms, on top of the face, or where a neighbour has filled the site, none of which is sought here, and nor is any barrier.", "known_errors": ["Our check against measurements, mostly quoted ones, had only lone atoms in pure metals, with no halogen and only two on a lattice site. It added the interstitials' zero-point energies. For the deepest H's energy against the enthalpy of solution in the bulk, in 14 cases (H), rev-vdW-DF2 was off by a mean 0.11 eV (24% of their mean size), and by 21% in the changes between them, which met our mark. The first figure is 42% in RPBE, 52% in BEEF-vdW and 23% in r²SCAN+rVV10. For the face's state against the deepest, beside the enthalpy of segregation, in 15 cases (C, S, Si and H), rev-vdW-DF2 was off by a mean 0.29 eV (23% of their mean size), and by 56% in the changes between them, which missed our mark. The first figure is 25% in RPBE, 25% in BEEF-vdW and 30% in r²SCAN+rVV10. Those on a lattice site were off by 0.70 eV (50%) and 0.75 eV (79%), against measurements that we had marked beforehand as weak.", "In random samples, the differences between a case's states and tops moved by a mean 0.01 eV (1% of their mean size) and at most 0.10 eV, in 174 cases, with two more k-points each way in rev-vdW-DF2. Lone atoms' formation energies then moved by a mean 0.01 eV (1% of their mean size) and at most 0.14 eV, in 171 cases. The Bader charges' grid wasn't tested.", "Our DFT code, a second code with its own datasets, differed on the energies between states and tops by a mean 0.02 eV (1% of their mean size) and at most 0.14 eV, in 122 cases, and in r²SCAN+rVV10 by a mean 0.02 eV (1% of their mean size) and at most 0.15 eV, in 122 cases. It didn't repeat the formation energies.", "On lattice sites, a larger slab moved those differences in rev-vdW-DF2 by a mean 0.11 eV (13% of their mean size) and at most 0.53 eV, in 18 cases, and the formation energies by a mean 0.09 eV (5% of their mean size) and at most 0.59 eV, in 20 cases.", "Between the atoms, a larger slab moved those differences in rev-vdW-DF2 by a mean 0.08 eV (4% of their mean size) and at most 0.37 eV, in 9 cases, and the formation energies by a mean 0.05 eV (4% of their mean size) and at most 0.20 eV, in 9 cases.", "With three times the starts, on the same potential, 1 of 119 states and 1 of 15 tops were new or over 0.05 eV lower."], "sites": [{"site_under_the_outermost_atoms_Å": 0.0, "the_guest_lies": "in the site", "formation_energy_eV": {"rev-vdW-DF2": -0.83, "RPBE": -0.86, "BEEF-vdW": -0.83, "r²SCAN+rVV10": -0.88, "range": "0.05 eV, 6% of their mean size", "signs": "agree"}, "energy_over_that_at_3.9_Å_eV": {"rev-vdW-DF2": -0.81, "RPBE": -0.85, "BEEF-vdW": -0.87, "r²SCAN+rVV10": -0.85, "range": "0.06 eV, 7% of their mean size", "signs": "agree"}, "in_rev-vdW-DF2": {"move_off_the_site_Å": 0.11, "height_over_the_clean_face's_outermost_atoms_Å": 0.11, "nearest_neighbours_Å": {"Ru": [2.62, 2.69, 2.69, 2.7, 2.7, 2.74, 2.74]}, "bader_charge_e": -0.49, "largest_move_of_a_film_atom_Å": 0.06, "it_and_its_neighbours_Å": "Pt 0.00 0.00 0.11; Ru 0.66 0.07 -2.43; Ru -1.71 1.17 -1.61; Ru -1.42 -1.52 -1.61; Ru 2.29 -1.14 -0.75; Ru 1.99 1.60 -0.75; Ru -0.30 2.72 -0.01; Ru 0.30 -2.72 0.00"}}, {"site_under_the_outermost_atoms_Å": 0.8, "the_guest_lies": "in the site", "formation_energy_eV": {"rev-vdW-DF2": -0.51, "RPBE": -0.52, "BEEF-vdW": -0.49, "r²SCAN+rVV10": -0.55, "range": "0.06 eV, 12% of their mean size", "signs": "agree"}, "energy_over_that_at_3.9_Å_eV": {"rev-vdW-DF2": -0.5, "RPBE": -0.51, "BEEF-vdW": -0.53, "r²SCAN+rVV10": -0.51, "range": "0.03 eV, 6% of their mean size", "signs": "agree"}, "in_rev-vdW-DF2": {"move_off_the_site_Å": 0.14, "height_over_the_clean_face's_outermost_atoms_Å": -0.63, "nearest_neighbours_Å": {"Ru": [2.66, 2.67, 2.7, 2.7, 2.71, 2.71, 2.71, 2.74, 2.74]}, "bader_charge_e": -0.49, "largest_move_of_a_film_atom_Å": 0.04, "it_and_its_neighbours_Å": "Pt 0.00 0.00 -0.63; Ru -2.33 1.14 -0.01; Ru -2.03 -1.61 -0.01; Ru -1.62 1.19 -2.44; Ru -1.33 -1.51 -2.44; Ru 0.70 0.08 -3.24; Ru 2.32 -1.12 -1.48; Ru 2.03 1.59 -1.48; Ru -0.36 2.71 -0.75; Ru 0.23 -2.73 -0.75"}}, {"site_under_the_outermost_atoms_Å": 2.3, "the_guest_lies": "in the site", "formation_energy_eV": {"rev-vdW-DF2": 0.2, "RPBE": 0.2, "BEEF-vdW": 0.24, "r²SCAN+rVV10": 0.21, "range": "0.04 eV, 19% of their mean size", "signs": "agree"}, "energy_over_that_at_3.9_Å_eV": {"rev-vdW-DF2": 0.22, "RPBE": 0.21, "BEEF-vdW": 0.2, "r²SCAN+rVV10": 0.24, "range": "0.04 eV, 18% of their mean size", "signs": "agree"}, "in_rev-vdW-DF2": {"move_off_the_site_Å": 0.03, "height_over_the_clean_face's_outermost_atoms_Å": -2.31, "nearest_neighbours_Å": {"Ru": [2.61, 2.61, 2.64, 2.65, 2.65, 2.69, 2.73, 2.73, 2.74, 2.74, 2.75, 2.75]}, "bader_charge_e": -0.43, "largest_move_of_a_film_atom_Å": 0.06, "it_and_its_neighbours_Å": "Pt 0.00 0.00 -2.31; Ru -0.08 1.41 -0.11; Ru 0.23 -1.39 -0.11; Ru 2.19 0.23 -0.86; Ru -1.61 1.20 -4.05; Ru -1.31 -1.52 -4.05; Ru 0.76 0.08 -4.89; Ru 2.08 1.59 -3.10; Ru 2.37 -1.11 -3.10; Ru 0.31 -2.72 -2.29; Ru -0.28 2.73 -2.29; Ru -2.05 -1.61 -1.44; Ru -2.34 1.13 -1.43"}}, {"site_under_the_outermost_atoms_Å": 3.9, "the_guest_lies": "in the site", "formation_energy_eV": {"rev-vdW-DF2": -0.02, "RPBE": -0.01, "BEEF-vdW": 0.04, "r²SCAN+rVV10": -0.03, "range": "0.07 eV, of values near zero", "signs": "too near zero to tell"}, "in_rev-vdW-DF2": {"move_off_the_site_Å": 0.01, "height_over_the_clean_face's_outermost_atoms_Å": -3.87, "nearest_neighbours_Å": {"Ru": [2.67, 2.67, 2.69, 2.71, 2.71, 2.72, 2.72, 2.72, 2.74, 2.74, 2.74, 2.74]}, "bader_charge_e": -0.48, "largest_move_of_a_film_atom_Å": 0.06, "it_and_its_neighbours_Å": "Pt 0.00 0.00 -3.87; Ru -1.61 1.20 -5.64; Ru -1.31 -1.52 -5.64; Ru 2.23 0.24 -2.40; Ru 0.74 0.08 -6.47; Ru 0.13 -1.37 -1.53; Ru -0.16 1.37 -1.53; Ru -2.06 -1.60 -3.10; Ru -2.36 1.12 -3.09; Ru 2.08 1.60 -4.69; Ru 2.37 -1.11 -4.69; Ru -0.30 2.73 -3.87; Ru 0.29 -2.73 -3.87"}}], "run_times": ["rev-vdW-DF2 single points on a crystal at several volumes in VASP, 2 runs (1 to 2 atoms): 353 to 370 s each on 16 vCPUs (AMD EPYC, Intel Xeon).", "RPBE single points on a crystal at several volumes in VASP, 2 runs (1 to 2 atoms): 21 to 45 s each on 16 vCPUs (AMD EPYC).", "BEEF-vdW single points on a crystal at several volumes in VASP, 2 runs (1 to 2 atoms): 384 to 467 s each on 16 vCPUs (AMD EPYC).", "r²SCAN+rVV10 single points on a crystal at several volumes in VASP, 2 runs (1 to 2 atoms): 132 s each on 16 vCPUs (AMD EPYC).", "a search with the learned potential PET-MAD, 5 runs (78 atoms): 51 to 63 s each on 16 vCPUs (AMD EPYC).", "rev-vdW-DF2 relaxation of a slab in VASP, with the learned potential PET-MAD choosing the steps, 6 runs (78 atoms): 1,445 to 2,507 s each on 16 vCPUs (AMD EPYC, Intel Xeon).", "rev-vdW-DF2 single point on a slab in VASP, with Bader's charges by critic2, 5 runs (78 atoms): 1,134 to 1,558 s each on 16 vCPUs (AMD EPYC, Intel Xeon).", "RPBE, BEEF-vdW and r²SCAN+rVV10 single points on a slab in VASP, 5 runs (78 atoms): 6,231 to 11,805 s each on 16 vCPUs (AMD EPYC).", "rev-vdW-DF2 test for spin in VASP, 5 runs (78 atoms): 2,540 to 5,428 s each on 16 vCPUs (AMD EPYC, Intel Xeon)."]}